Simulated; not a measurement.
{"formula": "Nb3Ru5B2", "space_group": "P4/mbm", "property": "electric field gradients and quadrupole couplings", "method": {"name": "r²SCAN", "program": "dft", "known_error": "In our tests on 74 crystals, 83 quadrupole couplings of various elements lay typically 10% from the measured ones, and within 25% four times in five, though small ones can be far off."}, "notes": ["The gradients are for atoms at rest. Vzz is the tensor's principal value of largest size. A coupling is the size of eQVzz/h, for the isotope's tabulated quadrupole moment Q (Stone, IAEA, INDC(NDS)-0833, 2021). A site's number counts its element's sites in the structure's order."], "structure": {"cell": {"a": 9.407, "c": 2.999}, "sites": [["Nb", "2a", 0, 0, 0], ["Nb", "4g", 0.1762, 0.6762, 0], ["Ru", "2c", 0, 0.5, 0.5], ["Ru", "8j", 0.0713, 0.2184, 0.5], ["B", "4g", 0.3786, 0.8786, 0]], "relaxed_in": "r²SCAN", "starting_structure": "a calculated one from the Materials Project"}, "values": {"sites": {"Nb1": {"Vzz_1e21_V_per_m2": -3.77, "asymmetry": 0.0, "isotope": "93Nb", "quadrupole_coupling_size_MHz": 29.1, "highest_NQR_line_MHz": 4.86}, "Nb2": {"Vzz_1e21_V_per_m2": -5.21, "asymmetry": 0.55, "isotope": "93Nb", "quadrupole_coupling_size_MHz": 40.3, "highest_NQR_line_MHz": 6.55}, "Ru1": {"Vzz_1e21_V_per_m2": 6.59, "asymmetry": 0.74, "isotope": "101Ru", "quadrupole_coupling_size_MHz": 73.3, "highest_NQR_line_MHz": 20.2}, "Ru2": {"Vzz_1e21_V_per_m2": -3.23, "asymmetry": 0.41, "isotope": "101Ru", "quadrupole_coupling_size_MHz": 35.9, "highest_NQR_line_MHz": 10.5}, "B": {"Vzz_1e21_V_per_m2": -0.13, "asymmetry": 0.54, "Vzz_axis": "along c", "isotope": "11B", "quadrupole_coupling_size_MHz": 0.131, "highest_NQR_line_MHz": 0.068}}}, "ground_state": {"method": "r²SCAN", "program": "dft", "energy_above_hull_meV_per_atom": 0, "magnetic_order": "none"}, "notes_on_the_results": {"notes": ["By Löwdin's projections, B's p orbital along the axis of Vzz holds 0.85 electrons, and the two across it 0.89 each on average. These counts move charge from anions to cations, so they compare only between sites with like neighbours, and to about 0.03 electron. In our tests an imbalance of under 0.2 electron followed the gradient poorly.", "At Nb1, Nb2, Ru1 and Ru2, a coarser mesh of k-points may change the gradient by up to a quarter, or by 0.04 × 10²¹ V/m² where it is small."]}, "run_times": {"this_property": ["r²SCAN single point with electric field gradients, 2 runs (20 atoms): 10 s (324 k-points) and 13 s (700 k-points) on 16 vCPUs (AMD EPYC).", "r²SCAN single point (20 atoms, 324 k-points): 15 s on 16 vCPUs (AMD EPYC).", "Together these used 10 vCPU-minutes."]}}